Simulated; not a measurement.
{"formula": "LaRhPtSn2", "space_group": "P4/nmm", "property": "plasma frequency and Fermi velocity", "method": {"name": "r²SCAN", "program": "The DFT code and BoltzTraP2 26.3.1", "known_error": "In our tests on 28 metals, its plasma frequencies missed the measured ones by 13% in the median and were mostly too high, most of all in the magnets Fe and FeSn, at 1.7 and 2.6 times the measured."}, "notes": ["BoltzTraP2 interpolated the bands from 1089 irreducible k-points. The sums over the Fermi surface are at 300 K, without spin–orbit coupling. The plasma frequency is Drude's, unscreened. All electrons are taken to have one mean free path λ, which isn't calculated. Correlations that make electrons heavier are left out."], "structure": {"origin_choice": 2, "cell": {"a": 4.514, "c": 10.904}, "sites": [["La", "2c", 0.25, 0.25, 0.2461], ["Rh", "2a", 0.75, 0.25, 0], ["Pt", "2c", 0.25, 0.25, 0.6343], ["Sn", "2b", 0.75, 0.25, 0.5], ["Sn", "2c", 0.25, 0.25, 0.876]], "relaxed_in": "r²SCAN", "starting_structure": "a calculated one from the Open Quantum Materials Database"}, "values": {"plasma_frequency_eV": 3.61, "rms_fermi_velocity_1e5_m_per_s": 5.02, "resistivity_times_mean_free_path_1e-16_ohm_m2": 19.6, "lowest_plasma_frequency_eV": 1.84, "highest_plasma_frequency_eV": 4.23, "resistivity_times_mean_free_path_along_best_axis_1e-16_ohm_m2": 14.3, "resistivity_times_mean_free_path_along_worst_axis_1e-16_ohm_m2": 77.1}, "ground_state": {"method": "r²SCAN", "program": "dft", "energy_above_hull_meV_per_atom": 0, "magnetic_order": "none"}, "notes_on_the_results": {"notes": ["The plasma frequency is 4.23 eV in the ab plane and 1.84 along c, with a root mean square of 3.61. On their own k-mesh, these sums have 0.44 states per eV and atom at the Fermi level.", "The resistivity times λ is 14.3 × 10⁻¹⁶ Ω m² in the ab plane and 77.1 along c, with a harmonic mean of 19.6.", "The remaining notes are on the crystal's structure and ground state.", "The crystal's relaxation began in space group P2_1/m with 10 atoms in the primitive cell, and ended within 0.03 Å of the higher symmetry of space group P4/nmm."]}, "run_times": {"this_property": ["r²SCAN single point with band energies, 7 runs (10 atoms, 196 k-points): from 10 s (bands at 72 k-points) to 38 s (bands at 1,089 k-points) on 16 vCPUs (AMD EPYC), summing to 2.5 min.", "BoltzTraP2, band interpolation and Boltzmann transport, 4 runs (10 atoms, 7 bands): from 4 s (72 irreducible k-points) to 10 s (1,089 irreducible k-points) on 4 vCPUs (AMD EPYC), summing to 22 s.", "Together these used 41 vCPU-minutes."]}}